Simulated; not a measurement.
{"material": "Pnma PtSi(100) on Pm-3m TiRu(100)", "family": "joints between two conductors", "design": {"substrate": "TiRu", "film": "PtSi", "fit": 1}, "method": "One abrupt interface between two stoichiometric slabs in vacuum, at 0 K, with the film strained to the substrate. Indices are on the axes of each space group's standard setting. Each crystal was relaxed beforehand in r²SCAN+rVV10 in VASP. The learned potential PET-MAD ranked its faces and endings, and with D3 chose the arrangement, and but for magnetic metals and some other magnets set the film's thinning and inner displacements and each slab's far face, which DFT holds as they are. r²SCAN+rVV10 in our DFT code (PAW, 480 eV, dipole correction) relaxed up to 6 Å on each side of the interface, and the same atoms of each slab alone, for up to three pairs of endings. The values are those of the pair with the highest work of separation less the cost of its two cuts, which is the potential's less what the bare slabs gain in DFT.", "check_against_measurements": {"summary": "The works were compared with published values for 30 pairs. The 6 pairs of solid elements, whose values rest on estimated surface energies, were 0.27 J/m² off (root mean square), but the 24 of a metal on a carbide, nitride or boride, mostly measured as liquid drops and then raised by 28% (the median by which the solid metals' calculated surface energies exceed their liquids' measured surface tensions), were 1.3 J/m² too high on average, and their differences hardly beat predicting none (1.15 against 1.26 J/m²). The work functions of 41 faces, nearly all of elements, were 0.31 eV off, and 0.11 eV too low on average. Works between other compounds, and the distance, are unchecked. About a fifth of the library was added after this comparison: most of its magnets, ordered alloys and semimetals, every crystal of over 24 atoms, and those with Pr, Nd or a noble gas.", "properties": {"work of separation": {"bar": "missed, with an error in a change of 1.18 J/m², against a bar of 0.45 and 1.44 for predicting no change", "least_change_taken_as_resolved": "1.45 J/m²"}, "contact potential": {"bar": "missed, with an error in a change of 0.41 eV, against a bar of 0.30 and 0.82 for predicting no change", "least_change_taken_as_resolved": "0.45 eV"}}}, "warnings": ["Nothing tests how far the two crystals would react in time, or whether this interface could be grown. Other faces, endings or oxygen contents can give very different values."], "caution": "Some of these results are doubtful; see the notes after them.", "substrate": {"formula": "TiRu", "space_group": "Pm-3m", "lattice_lengths_A": [3.064, 3.064, 3.064], "face": "(100)", "cells_in_the_ending": 1, "outer_planes_before_relaxing": "Ru, Ti at 1.5 Å", "on_the_relaxed_bare_face": "each element's outermost atom lies at a depth of 0.0 Å for Ru and 1.3 Å for Ti", "bare_work_function_eV": 3.9}, "film": {"formula": "PtSi", "space_group": "Pnma", "lattice_lengths_A": [5.611, 3.606, 5.932], "face": "(100)", "cells_in_the_ending": 1, "outer_planes_before_relaxing": "Si, Pt₂ at 1.0 Å, Si at 2.0 Å, Si at 2.8 Å", "on_the_relaxed_bare_face": "each element's outermost atom lies at a depth of 0.0 Å for Si and 0.9 Å for Pt", "note": "The lattice lengths are the unstrained crystal's, and the bare levels the strained film's.", "bare_work_function_eV": 4.85}, "fit": "3 cells of PtSi(100) on 7 of TiRu(100), with [011] along [012], in 65.7 Å² and 116 atoms; the film is strained by +3.8% and −1.3% in the plane and −1.4% along its normal", "values": {"work_of_separation_J_per_m2": 4.42, "shortest_distance_across_A": 2.33, "contact_potential_eV": 0.96}, "standard_errors": {}, "definitions": {"work_of_separation_J_per_m2": "The energy to part the interface into two relaxed slabs, with the film still strained.", "shortest_distance_across_A": "The shortest distance between an atom of the substrate and one of the film.", "contact_potential_eV": "The film's work function less the substrate's, on the bare faces that join."}, "search": ["the learned potential PET-MAD, with D3's dispersion, relaxed 32 placings of 2 pairs of endings, and has a work of separation of 4.53 J/m² for this one", "TiRu ends, before relaxing and in one cell of its face, in Ru, Ti at 1.5 Å", "PtSi ends, before relaxing and in one cell of its face, in Si, Pt₂ at 1.0 Å, Si at 2.0 Å, Si at 2.8 Å"], "other_endings": ["in the same DFT with TiRu ending in Ti, Ru at 1.5 Å, which ranks 0.37 J/m² behind: contact potential +0.77 eV and work of separation 4.06 J/m², with a bare work function of 4.08 eV for TiRu and Si–Ti nearest across (its joined cell's furthest atom, of Si, moved 0.47 Å; less sure, for a rearranged bare slab)"], "bonding": "shortest distance across 2.33 Å (Si–Ru, the film's atom first); contacts within 1.17 times their covalent radii and 0.7 Å of both atoms' shortest: Si–Ru 18.3 per nm² at 2.33–2.66 Å, Pt–Ru 12.2 per nm² at 2.62–3.15 Å, Si–Ti 4.6 per nm² at 2.65–2.76 Å", "structure": {"cell_A": [[3.064, 6.127, 0.0], [-9.191, 3.064, 0.0], [0.0, 0.0, 38.4]], "symbols": "Ti Ru Ti Ru Ti Ru Ti Ru Ti Ru Ti Ru Ti Ru Ti Ru Ti Ru Ti Ru Ti Ru Ti Ru Ti Ru Ti Ru Ti Ru Ti Ru Ti Ru Ti Ru Ti Ru Ti Ru Ti Ru Ti Ru Ti Ru Ti Ru Ti Ru Ti Ru Ti Ru Ti Ru Si Pt Pt Si Si Pt Pt Si Si Pt Pt Si Si Pt Pt Si Si Pt Pt Si Si Pt Pt Si Si Pt Pt Si Si Pt Pt Si Si Pt Pt Si Si Pt Pt Si Si Pt Pt Si Si Pt Pt Si Si Pt Pt Si Si Pt Pt Si Si Pt Pt Si", "substrate_atoms": 56, "positions_from_the_learned_potential_A": [[-6.12, 3.07, 6.74], [-4.59, 4.59, 8.15], [-6.13, 3.06, 9.74], [-4.59, 4.59, 11.24], [-6.13, 3.06, 12.8], [-4.59, 4.6, 14.33], [-6.13, 3.09, 15.83], [-4.7, 4.59, 17.47], [-6.12, 6.13, 6.74], [-4.59, 7.66, 8.15], [-6.13, 6.13, 9.74], [-4.59, 7.66, 11.24], [-6.13, 6.13, 12.8], [-4.59, 7.66, 14.27], [-6.14, 6.1, 15.86], [-4.6, 7.65, 17.24], [-3.06, 3.07, 6.74], [-1.53, 4.59, 8.15], [-3.06, 3.06, 9.74], [-1.53, 4.59, 11.24], [-3.06, 3.06, 12.83], [-1.53, 4.6, 14.29], [-3.05, 3.07, 15.99], [-1.47, 4.61, 17.29], [-3.06, 6.13, 6.74], [-1.53, 7.66, 8.15], [-3.06, 6.13, 9.74], [-1.53, 7.66, 11.24], [-3.06, 6.13, 12.82], [-4.59, 1.54, 14.27], [-3.05, 6.11, 15.96], [-1.5, 7.61, 17.23], [-9.19, 3.07, 6.74], [-7.66, 4.59, 8.15], [-9.19, 3.06, 9.74], [-7.66, 4.59, 11.24], [3.06, 6.12, 12.81], [-7.66, 4.6, 14.28], [-0.01, 0.01, 15.93], [-7.63, 4.6, 17.32], [0.0, 3.07, 6.74], [1.53, 4.59, 8.15], [0.0, 3.06, 9.74], [1.53, 4.59, 11.24], [-0.0, 3.07, 12.81], [1.53, 4.6, 14.26], [0.0, 3.07, 15.92], [1.48, 4.6, 17.23], [0.0, 6.13, 6.74], [-1.53, 1.53, 8.15], [0.0, 6.13, 9.74], [-1.53, 1.53, 11.24], [-0.0, 6.13, 12.78], [-1.53, 1.54, 14.27], [0.01, 6.14, 15.78], [-1.53, 1.5, 17.27], [2.62, 5.55, 31.66], [-0.39, 1.64, 30.86], [-6.45, 4.39, 30.76], [-6.44, 6.6, 29.94], [-8.03, 3.55, 29.12], [-1.02, 1.31, 28.06], [-5.98, 4.63, 27.98], [1.06, 2.39, 27.12], [2.62, 5.49, 26.27], [-0.33, 1.58, 25.31], [-6.59, 4.38, 25.26], [-6.48, 6.6, 24.3], [-7.99, 3.57, 23.5], [-0.93, 1.31, 22.56], [-5.9, 4.65, 22.53], [1.01, 2.44, 21.56], [2.53, 5.54, 20.65], [-0.5, 1.58, 19.76], [-6.69, 4.56, 19.9], [-6.18, 6.44, 18.57], [-2.49, 2.49, 31.66], [-2.44, 4.71, 30.86], [0.69, 4.39, 30.76], [0.71, 6.6, 29.94], [-0.88, 3.55, 29.12], [-3.06, 4.37, 28.06], [1.16, 4.63, 27.98], [-0.99, 5.45, 27.12], [-2.49, 2.43, 26.27], [-2.37, 4.64, 25.31], [0.56, 4.38, 25.26], [0.67, 6.6, 24.3], [-0.87, 3.54, 23.49], [-2.96, 4.39, 22.55], [1.18, 4.67, 22.54], [-0.95, 5.41, 21.38], [-2.59, 2.32, 20.52], [-2.48, 4.52, 19.75], [0.69, 4.26, 19.82], [0.05, 6.19, 18.5], [-4.53, 5.55, 31.66], [-4.48, 7.77, 30.86], [-1.35, 7.46, 30.76], [-4.4, 3.53, 29.94], [-2.93, 6.61, 29.12], [-5.1, 7.44, 28.06], [-3.94, 1.57, 27.98], [-6.09, 2.39, 27.12], [-4.53, 5.49, 26.27], [-4.41, 7.7, 25.31], [-1.48, 7.45, 25.26], [-4.43, 3.53, 24.3], [-2.88, 6.59, 23.5], [-5.01, 7.47, 22.62], [-3.86, 1.54, 22.54], [-6.03, 2.44, 21.61], [-4.51, 5.39, 20.58], [-4.53, 7.74, 19.98], [-1.57, 7.36, 19.93], [-6.04, 2.8, 18.47]], "relaxed_positions_A": [[-6.12, 3.07, 6.74], [-4.59, 4.59, 8.15], [-6.13, 3.06, 9.74], [-4.59, 4.59, 11.24], [-6.13, 3.06, 12.79], [-4.6, 4.6, 14.31], [-6.15, 3.1, 15.82], [-4.7, 4.59, 17.44], [-6.12, 6.13, 6.74], [-4.59, 7.66, 8.15], [-6.13, 6.13, 9.74], [-4.59, 7.66, 11.24], [-6.13, 6.13, 12.79], [-4.6, 7.66, 14.27], [-6.14, 6.08, 15.86], [-4.62, 7.64, 17.24], [-3.06, 3.07, 6.74], [-1.53, 4.59, 8.15], [-3.06, 3.06, 9.74], [-1.53, 4.59, 11.24], [-3.06, 3.07, 12.81], [-1.53, 4.6, 14.28], [-3.06, 3.08, 15.95], [-1.49, 4.6, 17.3], [-3.06, 6.13, 6.74], [-1.53, 7.66, 8.15], [-3.06, 6.13, 9.74], [-1.53, 7.66, 11.24], [-3.07, 6.13, 12.82], [-4.6, 1.54, 14.27], [-3.06, 6.1, 15.93], [-1.5, 7.62, 17.21], [-9.19, 3.07, 6.74], [-7.66, 4.59, 8.15], [-9.19, 3.06, 9.74], [-7.66, 4.59, 11.24], [3.06, 6.13, 12.81], [-7.67, 4.6, 14.29], [-0.02, 0.02, 15.92], [-7.63, 4.61, 17.33], [0.0, 3.07, 6.74], [1.53, 4.59, 8.15], [0.0, 3.06, 9.74], [1.53, 4.59, 11.24], [-0.0, 3.06, 12.8], [1.53, 4.6, 14.27], [-0.01, 3.07, 15.9], [1.48, 4.59, 17.22], [0.0, 6.13, 6.74], [-1.53, 1.53, 8.15], [0.0, 6.13, 9.74], [-1.53, 1.53, 11.24], [-0.0, 6.13, 12.77], [-1.54, 1.54, 14.28], [-0.0, 6.13, 15.77], [-1.53, 1.51, 17.29], [2.63, 5.53, 31.66], [-0.39, 1.62, 30.86], [-6.45, 4.37, 30.76], [-6.43, 6.58, 29.93], [-8.03, 3.53, 29.12], [-1.01, 1.29, 28.05], [-5.98, 4.61, 27.98], [1.06, 2.37, 27.11], [2.63, 5.47, 26.26], [-0.32, 1.56, 25.3], [-6.58, 4.36, 25.26], [-6.47, 6.58, 24.29], [-7.99, 3.56, 23.48], [-0.92, 1.31, 22.56], [-5.9, 4.65, 22.55], [1.03, 2.43, 21.53], [2.57, 5.52, 20.64], [-0.43, 1.55, 19.75], [-6.65, 4.55, 19.91], [-6.2, 6.46, 18.6], [-2.48, 2.47, 31.66], [-2.43, 4.69, 30.86], [0.7, 4.37, 30.76], [0.71, 6.58, 29.93], [-0.88, 3.53, 29.12], [-3.05, 4.35, 28.05], [1.17, 4.61, 27.98], [-0.98, 5.43, 27.11], [-2.48, 2.41, 26.26], [-2.36, 4.62, 25.3], [0.57, 4.36, 25.26], [0.68, 6.58, 24.29], [-0.86, 3.54, 23.47], [-2.96, 4.39, 22.56], [1.19, 4.66, 22.54], [-0.95, 5.42, 21.39], [-2.53, 2.32, 20.47], [-2.44, 4.53, 19.75], [0.71, 4.3, 19.82], [0.04, 6.18, 18.48], [-4.52, 5.53, 31.66], [-4.47, 7.75, 30.86], [-1.34, 7.44, 30.76], [-4.39, 3.51, 29.93], [-2.92, 6.59, 29.12], [-5.09, 7.42, 28.05], [-3.93, 1.55, 27.98], [-6.09, 2.37, 27.11], [-4.52, 5.47, 26.26], [-4.41, 7.68, 25.3], [-1.48, 7.43, 25.26], [-4.43, 3.51, 24.29], [-2.87, 6.59, 23.48], [-5.0, 7.46, 22.62], [-3.86, 1.55, 22.53], [-6.02, 2.44, 21.61], [-4.48, 5.38, 20.58], [-4.49, 7.71, 19.97], [-1.51, 7.41, 19.89], [-6.05, 2.79, 18.46]], "largest_force_eV_per_A": 0.028}, "notes_on_the_results": {"warnings": ["The joined cell has rearranged, moving an atom of Si in PtSi by 1.8 Å, and another search could end elsewhere.", "Alone, the slab of PtSi has rearranged, moving an atom of Si by 1.6 Å, much as in the joined cell. Its bare levels are that slab's, and the work is measured against it."]}, "run_times": ["structure search with the learned potential PET-MAD and D3 (116 atoms): 217 s on 16 vCPUs (AMD EPYC).", "r²SCAN+rVV10 relaxation of a slab in our DFT code, 5 runs (56 to 116 atoms): 30 to 689 s each on 16 vCPUs (AMD EPYC, Intel Xeon).", "r²SCAN+rVV10 single point of a slab in our DFT code, 5 runs (56 to 116 atoms): 24 to 403 s each on 16 vCPUs (AMD EPYC, Intel Xeon)."]}